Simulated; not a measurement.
{"formula": "Cu3PS4", "space_group": "Pmn2_1", "property": "the gap in a hybrid whose exact exchange follows the crystal's screening at every distance", "method": {"name": "a range-separated dielectric-dependent hybrid, starting from the crystal as relaxed in r²SCAN", "program": "dft", "run_in": "DD-RSH-CAM with spin–orbit coupling", "in_general": "DD-RSH-CAM (Chen et al., 2018, Phys. Rev. Materials 2, 073803) has full exact exchange at short range, and at long range a share 1/ε∞, by r²SCAN. Elements beyond Ni bring spin–orbit coupling, except beside some lanthanides. Zero-point motion is omitted. On 37 semiconductors without O or Cu, at measured cells, its mean error was 0.16 eV, and plain HSE06's 0.22. Many oxides' gaps are 0.5 to 1 eV too wide. The DFT code gives the permittivity, the screening and the levels. Our own scripts fit the range, and find the band edges, taking levels between the k-mesh's points from a like hybrid of shorter range.", "caveats": ["In our tests DD-RSH-CAM gives Cu₂O its measured gap, but makes those of CuCl, CuBr and CuI 0.5 to 0.8 eV too wide."]}, "notes": ["The DFT code calculated the crystal as relaxed in r²SCAN, with no atom moved, and made its orbitals self-consistent in the dielectric-dependent hybrid DD-RSH-CAM. Here its share of exact exchange falls from 100% at short range to 11.6% at long range, and the rest is PBE's. The share is half way down when two electrons are 0.36 Å apart.", "In our tests DD-RSH-CAM gives Cu₂O its measured gap, but makes those of CuCl, CuBr and CuI 0.5 to 0.8 eV too wide."], "values": {"band_gap_by_DD-RSH-CAM_in_eV": 2.58, "excess_of_the_least_direct_gap_over_the_band_gap_by_DD-RSH-CAM_in_eV": 0.16, "electronic_permittivity_by_r²SCAN": 8.65, "inverse_range_of_the_screening_in_Å⁻¹": 1.32}, "structure": {"cell": {"a": 7.22, "b": 6.291, "c": 6.038}, "sites": [["Cu", "2a", 0, 0.1514, 0], ["Cu", "4b", 0.2471, 0.3248, 0.4924], ["P", "2a", 0, 0.8256, 0.5027], ["S", "2a", 0, 0.1355, 0.6231], ["S", "2a", 0, 0.8213, 0.158], ["S", "4b", 0.2372, 0.668, 0.6183]], "relaxed_in": "r²SCAN", "starting_structure": "a measured one from the Crystallography Open Database"}, "notes_on_the_results": {"notes": ["The share at long range is the inverse of the electronic permittivity, which by perturbation theory in r²SCAN is 8.65, the mean of the principal values 8.47, 8.51 and 8.96.", "The inverse range, μ = 1.32 Å⁻¹, is fitted to the screening, as calculated at 1154 wavevectors in the random-phase approximation on r²SCAN's bands.", "Band gap in DD-RSH-CAM, with spin–orbit coupling: 2.58 eV, indirect, from the zone-boundary point k = (0, 0.5, 0) to a point near k = (0, 0, 0.4). The least direct gap is 2.75 eV, at Γ. Without the coupling the band gap is 2.59 eV. The change that the coupling makes was found on a coarser k-mesh. Here k is in the reciprocal axes of the conventional cell."]}, "run_times": {"this_calculation": ["r²SCAN DFPT permittivity and Born charges with their ground state (16 atoms, 96 k-points, further k-points of its own for the field's response): 66 s on 16 vCPUs (AMD EPYC).", "RPA@r²SCAN dielectric matrix at one q-point with its ground state (16 atoms, 2 k-points, 1,144 empty bands, 150 eV screening cutoff): 22 s on 16 vCPUs (AMD EPYC).", "DD-RSH-CAM single point, 2 runs (16 atoms): 55 s (3×3×3 k-mesh) and 76 s (54 k-points) on 16 vCPUs (AMD EPYC).", "DD-RSH-CAM's screened stand-in single point with band energies, 2 runs (16 atoms, bands at 6 k-points): 67 s (3×3×3 k-mesh) and 3.5 min (54 k-points) on 16 vCPUs (AMD EPYC).", "r²SCAN+SOC single point with band energies (16 atoms, 24 k-points, with a search for the band edges over many further k-points): 19 s on 16 vCPUs (AMD EPYC).", "DD-RSH-CAM+SOC single point (16 atoms, 3×3×3 k-mesh): 8.4 min on 16 vCPUs (Intel Xeon).", "DD-RSH-CAM's screened stand-in+SOC single point with band energies (16 atoms, 3×3×3 k-mesh, bands at 2 k-points): 4.6 min on 32 vCPUs (AMD EPYC).", "Together these used 7.0 vCPU-hours."]}}